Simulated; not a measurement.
{"formula": "PdTiO4", "space_group": "I4_1md", "property": "point defect", "of": {"defect": "Al on Ti's site"}, "method": {"name": "HSE06 supercell at one k-point, with the atoms held where r²SCAN left them after a search in PBEsol, and corrected for its size", "program": "VASP 6.6.1, with our DFT code for the band gap and the permittivities, and pydefect 0.10.1 for the correction", "known_error": "Only two deep acceptors' levels were checked, which were 0.06 and 0.13 eV deeper than measured; it binds localised holes less deeply than our study in r²SCAN, by up to 2 eV in the widest gaps."}, "notes": ["Charges from +1 to −1 were calculated, in a supercell of 96 atoms whose images lie 11.0 Å apart. There, at one mean-value k-point, away from Γ, VASP relaxed eight defect structures with PBEsol, and then, with r²SCAN, the best at each charge that the defect held. A relaxation stops, often at its first step in the second functional, once it is predicted to gain under 4 meV more in the first or 8 meV in the second, and that gain is counted. One that runs out of steps may have up to 50 meV left. The size correction (after Kumagai and Oba) uses a static permittivity of 30 to 51 by axis.", "Only the nearest neighbours are listed, so longer bonds may be left out."], "caution": "Some of these results are doubtful; see the notes after them.", "values": {"host_band_gap_eV": 2.16, "stable_charges": [0, -1], "further_charges_may_be_stable": true, "transition_levels": [{"charges": "0/-1", "above_valence_band_eV": 0.38, "below_conduction_band_eV": 1.78}]}, "structure": {"cell": {"a": 6.477, "c": 6.044}, "sites": [["Pd", "4a", 0, 0, 0], ["Ti", "4a", 0, 0, 0.4919], ["O", "8b", 0, 0.305, 0.5038], ["O", "8b", 0, 0.306, 0.99]], "relaxed_in": "r²SCAN", "starting_structure": "a calculated one from the Alexandria database"}, "ground_state": {"method": "r²SCAN", "program": "our DFT code", "energy_above_hull_meV_per_atom": 27, "magnetic_order": "none"}, "notes_on_the_results": {"notes": ["VASP then ran HSE06 on two of the defect's structures and on the perfect cell, with the atoms held. Those are the states that were stable in r²SCAN or might become so, and the hybrid hasn't tested any other charge. The valence-band top is the perfect cell's highest level, moved by r²SCAN's step from its k-point to the true top, and the gap of 2.2 eV is HSE06's by our DFT code.", "As the Fermi level rises through the gap, the defect's charge goes from 0 to −1. (0/−1) lies 0.38 eV above the valence-band top and 1.78 eV below the conduction-band bottom. No positive state was found to be stable in the gap (but no starting structure put a second hole into the first one's distortion).", "Counting from the valence-band top, the study from r²SCAN's energies, in the same gap, has (0/−1) at 0.12 eV. That study's energy at a charge of 0 isn't plain r²SCAN's, whose self-interaction tends to spread a carrier. The trapped hole's energy is taken from its orbital, as calculated in the same structure without that carrier.", "At a charge of −1, it has 6 O at 1.88 to 1.93 Å, where Ti had 6 O at 1.91 to 1.98 Å. At a charge of 0, with one unpaired electron and 58% of the atoms' spin on one O, it has 6 O at 1.87 to 1.93 Å, where Ti had 6 O at 1.91 to 1.98 Å.", "At a charge of 0, HSE06 leaves a force of 1.2 eV/Å, net of any in the perfect cell, on an atom, so that state might gain up to some tenths of an eV by relaxing.", "The remaining notes are on the crystal's structure and ground state.", "In our tests on compounds of Rh, Ir, Pd, Pt or Au with oxygen or a halogen, so narrow a gap in r²SCAN was typically 45 to 65% narrower than HSE06's, which may itself be too wide."]}, "run_times": {"this_property": ["Our DFT code, r²SCAN single point (12 atoms, 72 k-points): 9 s on 4 vCPUs (Intel Xeon).", "Our DFT code, HSE06 single point with band energies (12 atoms, 5×5×5 k-mesh, bands at 5 k-points): 54 s on 16 vCPUs (Intel Xeon).", "Our DFT code, r²SCAN single point with band energies (12 atoms, 192 k-points, bands at 4 k-points): 11 s on 4 vCPUs (Intel Xeon).", "Our DFT code, r²SCAN DFPT Γ-point phonons, permittivity and Born charges with their ground state (12 atoms, 192 k-points, further k-points of its own for the field's response): 56 s on 16 vCPUs (Intel Xeon).", "pydefect, finite-size charge corrections, 14 runs: 2 s each on 4 vCPUs, summing to 28 s.", "Its runs, timed or not, include those on the perfect crystal, and the semilocal search for the defect's structures."]}}